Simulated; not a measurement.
{"film": "amorphous In–Zn oxide (In:Zn = 1:1)", "defect": "one added H", "series": "Added H atoms in amorphous In–Zn oxide (In:Zn = 1:1), from site to site", "method": "Plane-wave PAW DFT in our DFT code, at the one k-point (¼, ¼, ¼) and at the film's own fixed lattice. r²SCAN found the structures, with the middle of a smooth cutoff at 330 eV in the searches and then at 540 eV. HSE06, DD-PBE0 and HISS are single points at those structures, at 510 eV. DD-PBE0 has 1/ε∞ = 0.248 of exact exchange, by the film's calculated ε∞, and HISS is a double range-separated hybrid. An even number of electrons was relaxed without spin, and then tested for a lower magnetic state in r²SCAN, but in the hybrids only at saddles with a narrow gap. \"HSE06, relaxed\" is no single point, but has each structure converged again in HSE06. At each charge DFT relaxed starting structures about the site, and for a full shell that stayed there a learned potential proposed more. The lowest form at the site was taken, which needn't be the lowest in the cell. Where hops were searched, it then settled, step by step, into any lower minimum that it reaches with its electrons kept, either over less than 0.2 eV or, if that minimum is no hop away, by a way no higher than its lowest hop. Values are for the settled form unless they say otherwise. H was searched throughout one sphere, of radius 3.5 Å about an O, so its forms lie at different places. At +1 it's a hydroxyl. At −1 it was searched as H⁻ on metal, and separately as a hydroxyl beside two electrons that metals trap within 4.2 Å of the H, and a level takes the lower of those in each method unless it says otherwise. That second search mostly began by drawing two metals together as the O between them made way. It had no learned potential, hops or settling, so how fast its form arises is unknown, and charge 0 wasn't started from it. A hop moves an O or H by over 1.5 Å to another site, or changes what an H is bonded to. It keeps any trapped electrons at every minimum and saddle on its way, and in r²SCAN has a barrier back of at least 0.15 eV. Its barrier is r²SCAN's highest saddle over the start, with no zero-point energy or correction for images. Where it has several, those within 0.1 eV of that one were tested too, and some lower ones, as where its prefactor is large. Its rate adds the waiting time over any of them that lengthens the wait by a quarter or more in some method. An untested one may still be the slowest. A rate is along that one way, and counts no time in any minimum but the start. A hop's end may fall further. A single hop may be undone, so these aren't the activation energies of diffusion. Climbing-image nudged elastic bands (NEBs) ran towards the likeliest neighbouring minima. A saddle was sought at each hump, and any that converged was relaxed down both sides, until saddles, or NEBs with no hump, joined the two ends, or a few rounds had run. The lowest hops found are given, with each sort of end in turn. Rates are from harmonic transition-state theory with quantum modes and no thermal expansion, times Skodje and Truhlar's tunnelling factor for a parabolic barrier. A prefactor is one saddle's rate divided by exp(−barrier/kT), so it includes the zero-point energy, which the barrier leaves out. Every method's rate has r²SCAN's prefactor, in which any other mode within 15 cm⁻¹ of zero counts as 15. The modes are the whole cell's, at the lower cutoff. Structures and charges are r²SCAN's. In, Ga and Zn count as bonded to O within 2.65, 2.35 and 2.5 Å, and to H within 2.45, 2.2 and 2.25. A bond to O is broken or made if it passes that by 0.15 Å on both sides. Coordinates are in Å from the O, the vacant site, the H or the middle of two H.", "film's_making": "The film is modelled by 7 cubic, periodic and stoichiometric cells of 162 atoms, with no surface and no hydrogen of their own. A learned potential cooled each from a melt, at 10 K/ps from 1,900 to 700 K, at no pressure. 5 more of this film's cells were dropped for beginning to crystallise. r²SCAN relaxed the cells to zero pressure, though a cube keeps a shear stress of about 1 GPa, and aged them: it put a vacancy (neutral, and +2) or a proton at each O, or a hydride beside each metal atom, relaxed, undid that and relaxed again, and kept any form that was over 0.04 eV lower with no O–O or metal–metal bond. A wider search can still find lower ones. A sputtered or ALD film isn't made so, and its structure may differ.", "known_errors": "At 34 sites r²SCAN's search was repeated with twice the effort and another seed. Of their 50 lowest barriers, 37 stayed within 0.05 eV. The rest moved by a median of 24%, and three several-fold, mostly as the defect began in another form. At the full cutoff and with opposite finite differences, 12 hops' r²SCAN prefactors moved by 0.08 of a decade (root mean square; 20%), but the harmonic approximation itself wasn't tested. Converged again in cells eight times as large, in r²SCAN at the lower cutoff, 61 barriers moved by 0.10 eV (root mean square; 12% of their mean), and most where the defect rearranges the film widely. Nine more had saddles whose filled level lay over r²SCAN's conduction edge or within 0.3 eV of it, and at least four of those ionised. Even with their electrons kept at the defect, the nine fell by 25% on average (17% in HSE06 at those structures), and two by over 75%. At the same structures, 31 r²SCAN barriers differed in VASP by 0.05 eV (root mean square; 6%). Against the RPA at the same structures, 36 barriers of defects with H were on average 12% lower in r²SCAN, and 7 to 8% in HSE06 and DD-PBE0, while HISS's scattered by 12%. For 24 of bare vacancies, the root mean square difference was 5% in HSE06 and DD-PBE0, 10% in r²SCAN and 14% in HISS. ", "lab_check": "We found no measurement of single hops in a film, or of H⁻'s, so only H⁺'s long-range diffusion was tested. For H⁺ in crystalline In₂O₃, HSE06's diffusivity at 450 °C was 6 times the measured one, within our bar of 30 times, but its activation energy was 44% (0.21 eV) too high, which misses our bar of 25%. In amorphous InGaZnO₄, HSE06's diffusivity (a geometric mean of eight cells) was off from four measured ones by a factor of 12 (from the logarithms' root mean square), within the bar of 30, being about 12 times too low at 100 °C and 19 times too high at 400. Its activation energy was 54% (0.44 eV) over the slope through those four, which misses the bar of 25%, and the other methods' were 46 to 68% over. The search was widened after the first comparison, in which HSE06 had a factor of 14 and 61%. The four are from one study, by way of a later paper's figure, of films rich in H whose ratio we took to be 1:1:1, and don't lie on one line: deuterium's slope up to 200 °C is 0.89 eV, and H's from 300 °C is 1.29. In crystalline ZnO, where we set no bar as measured slopes disagree, HSE06's diffusivity at 300 °C was about 85 times two measured ones, which traps may lower. Models of films' anneals and transistors' drift that were built on like calculations have missed their tests against measurements.", "cell": {"atoms": "In36 Zn36 O90", "side_Å": 12.77, "film's_density_g/cm³": 6.32}, "site": "cell 2, site 75, an O that was chosen at random, apart from its cell's others", "charges": [{"charge": "+1", "start": {"hydrogen_is": "a hydroxyl", "hydrogen": [{"nearest_O_Å": 0.969, "next_O_Å": 2.36, "between_those_O_Å": 3.2, "nearest_O's_metals": "In at 2.19 Å (5 O), In at 2.48 Å (6 O), In at 2.56 Å (6 O)", "Bader_charge_e": 0.53}]}, "search": "19 relaxations at neighbouring places, 40 NEBs and 35 saddles", "hops": [{"hop": "the proton moves to another O", "saddles_on_the_way": 2, "H_moves_Å": [3.45], "film's_change": {"furthest_move": "In by 0.59 Å", "move_over_0.5_Å": "1 In and 1 Zn", "bonds_broken": "1 Zn–O", "bonds_made": "3 Zn–O"}, "saddle": {"its_unstable_mode_moves_most": "H", "hydrogen": [{"nearest_O_Å": 1.181, "next_O_Å": 1.3, "between_those_O_Å": 2.46, "nearest_O's_metals": "In at 2.17 Å (5 O), In at 2.35 Å (6 O), In at 2.54 Å (5 O), In at 2.62 Å (6 O)", "Bader_charge_e": 0.59}], "atoms_within_3.5_Å_of_the_moving_H_xyz": "H 0.00 0.00 0.00; O 0.22 -0.75 0.88; O 0.05 0.96 -0.88; In 1.51 1.21 1.09; O -1.13 -1.73 -1.44; In 0.62 -2.47 -0.38; O -0.42 2.01 1.60; In 0.03 -0.30 -2.60; O -2.72 0.24 0.07; In -1.74 2.18 -0.06; In -2.19 -1.42 1.32; O 2.30 -1.63 -1.58; Zn -0.96 0.94 3.09; O 3.21 1.08 -0.12", "imaginary_wavenumber_cm⁻¹": 925}, "end": {"hydrogen_is": "a hydroxyl", "hydrogen": [{"nearest_O_Å": 0.968, "next_O_Å": 2.49, "between_those_O_Å": 2.94, "nearest_O's_metals": "In at 2.20 Å (5 O), In at 2.22 Å (6 O), In at 2.38 Å (6 O)", "Bader_charge_e": 0.57}]}, "end_over_the_start_eV": {"r²SCAN": 0.37, "HSE06": 0.28, "DD-PBE0": 0.28, "HISS": 0.18, "HSE06, relaxed": 0.29}, "barrier_eV": {"r²SCAN": 0.56, "HSE06": 0.52, "DD-PBE0": 0.52, "HISS": 0.52, "HSE06, relaxed": 0.52}, "barrier's_range_across_methods": {"eV": 0.04, "percent_of_their_mean": 8}, "zero-point_change_eV": -0.07, "rates": {"100 °C": {"prefactor_THz": 9.4, "log10_of_the_rate_per_second": {"r²SCAN": 5.4, "HSE06": 6.0, "DD-PBE0": 5.9, "HISS": 5.9, "HSE06, relaxed": 5.9}, "range_in_decades": 0.6, "H's_rate_over_D's": 3.6}, "250 °C": {"prefactor_THz": 3.5, "log10_of_the_rate_per_second": {"r²SCAN": 7.1, "HSE06": 7.6, "DD-PBE0": 7.5, "HISS": 7.5, "HSE06, relaxed": 7.5}, "range_in_decades": 0.4, "H's_rate_over_D's": 2.7}, "400 °C": {"prefactor_THz": 2.0, "log10_of_the_rate_per_second": {"r²SCAN": 8.1, "HSE06": 8.4, "DD-PBE0": 8.4, "HISS": 8.4, "HSE06, relaxed": 8.4}, "range_in_decades": 0.3, "H's_rate_over_D's": 2.2}}}, {"hop": "the proton moves to another O", "saddles_on_the_way": 1, "H_moves_Å": [2.7], "film's_change": {"furthest_move": "O by 0.48 Å", "bonds_made": "1 Zn–O"}, "saddle": {"its_unstable_mode_moves_most": "H", "hydrogen": [{"nearest_O_Å": 1.136, "next_O_Å": 1.33, "between_those_O_Å": 2.46, "nearest_O's_metals": "Zn at 1.92 Å (4 O), In at 2.07 Å (5 O)", "Bader_charge_e": 0.6}], "atoms_within_3.5_Å_of_the_moving_H_xyz": "H 0.00 0.00 0.00; O 1.04 -0.20 0.42; O -1.23 0.28 -0.42; Zn 1.81 1.15 -0.70; In 0.14 -0.16 2.29; In -1.29 -1.35 -1.75; O 0.82 2.75 -0.35; Zn -0.99 2.55 -0.95; O -0.87 -2.10 2.10; O -1.73 0.75 2.51; O 0.29 -1.10 -3.03; In -2.96 1.02 0.83; O 1.27 -2.95 -0.60; Zn 1.91 -1.75 -2.26; O 2.00 1.07 -2.61", "imaginary_wavenumber_cm⁻¹": 425}, "end": {"hydrogen_is": "a hydroxyl", "hydrogen": [{"nearest_O_Å": 0.986, "next_O_Å": 1.81, "between_those_O_Å": 2.73, "nearest_O's_metals": "Zn at 1.98 Å (4 O), In at 2.16 Å (6 O), In at 2.56 Å (6 O)", "Bader_charge_e": 0.58}]}, "end_over_the_start_eV": {"r²SCAN": 0.4, "HSE06": 0.3, "DD-PBE0": 0.31, "HISS": 0.28, "HSE06, relaxed": 0.3}, "barrier_eV": {"r²SCAN": 0.77, "HSE06": 0.62, "DD-PBE0": 0.63, "HISS": 0.56, "HSE06, relaxed": 0.62}, "barrier's_range_across_methods": {"eV": 0.21, "percent_of_their_mean": 33}, "zero-point_change_eV": -0.05, "rates": {"100 °C": {"prefactor_THz": 8.7, "log10_of_the_rate_per_second": {"r²SCAN": 2.5, "HSE06": 4.6, "DD-PBE0": 4.4, "HISS": 5.4, "HSE06, relaxed": 4.5}, "range_in_decades": 2.9, "H's_rate_over_D's": 3.1}, "250 °C": {"prefactor_THz": 4.3, "log10_of_the_rate_per_second": {"r²SCAN": 5.2, "HSE06": 6.7, "DD-PBE0": 6.6, "HISS": 7.3, "HSE06, relaxed": 6.6}, "range_in_decades": 2.0, "H's_rate_over_D's": 2.3}, "400 °C": {"prefactor_THz": 2.8, "log10_of_the_rate_per_second": {"r²SCAN": 6.7, "HSE06": 7.8, "DD-PBE0": 7.7, "HISS": 8.3, "HSE06, relaxed": 7.8}, "range_in_decades": 1.6, "H's_rate_over_D's": 2.0}}}, {"hop": "the proton moves to another O", "saddles_on_the_way": 1, "H_moves_Å": [3.02], "film's_change": {"furthest_move": "Zn by 0.58 Å", "move_over_0.5_Å": "1 Zn and 1 O", "bonds_broken": "1 In–O and 1 Zn–O", "bonds_made": "1 Zn–O"}, "saddle": {"its_unstable_mode_moves_most": "H", "hydrogen": [{"nearest_O_Å": 1.156, "next_O_Å": 1.33, "between_those_O_Å": 2.48, "nearest_O's_metals": "In at 2.30 Å (6 O), In at 2.32 Å (6 O), In at 2.42 Å (6 O), Zn at 2.49 Å (4 O)", "Bader_charge_e": 0.59}], "atoms_within_3.5_Å_of_the_moving_H_xyz": "H 0.00 0.00 0.00; O 0.45 -1.06 -0.12; O -0.69 1.14 0.02; In -1.81 0.13 -1.45; O 1.55 1.51 1.33; Zn 1.37 0.07 -2.15; In -1.33 -2.03 1.02; In 2.49 -0.47 0.75; In -0.39 1.39 2.27; Zn 1.01 2.50 -0.31; O -0.35 0.50 -2.86; O -1.51 -0.48 2.48; O -2.94 -1.20 -0.15; O 2.97 0.33 -1.19; O 1.74 -1.14 2.61; In 0.74 -3.08 -1.44", "imaginary_wavenumber_cm⁻¹": 700}, "end": {"hydrogen_is": "a hydroxyl", "hydrogen": [{"nearest_O_Å": 0.992, "next_O_Å": 1.75, "between_those_O_Å": 2.73, "nearest_O's_metals": "In at 2.25 Å (6 O), In at 2.32 Å (6 O), In at 2.63 Å (6 O)", "Bader_charge_e": 0.59}]}, "end_over_the_start_eV": {"r²SCAN": 0.43, "HSE06": 0.37, "DD-PBE0": 0.37, "HISS": 0.31, "HSE06, relaxed": 0.39}, "barrier_eV": {"r²SCAN": 0.84, "HSE06": 0.79, "DD-PBE0": 0.79, "HISS": 0.79, "HSE06, relaxed": 0.81}, "barrier's_range_across_methods": {"eV": 0.05, "percent_of_their_mean": 6}, "zero-point_change_eV": -0.08, "rates": {"100 °C": {"prefactor_THz": 9.3, "log10_of_the_rate_per_second": {"r²SCAN": 1.7, "HSE06": 2.3, "DD-PBE0": 2.2, "HISS": 2.3, "HSE06, relaxed": 2.0}, "range_in_decades": 0.7, "H's_rate_over_D's": 2.8}, "250 °C": {"prefactor_THz": 4.1, "log10_of_the_rate_per_second": {"r²SCAN": 4.6, "HSE06": 5.0, "DD-PBE0": 5.0, "HISS": 5.0, "HSE06, relaxed": 4.8}, "range_in_decades": 0.5, "H's_rate_over_D's": 2.3}, "400 °C": {"prefactor_THz": 2.6, "log10_of_the_rate_per_second": {"r²SCAN": 6.1, "HSE06": 6.5, "DD-PBE0": 6.5, "HISS": 6.5, "HSE06, relaxed": 6.4}, "range_in_decades": 0.4, "H's_rate_over_D's": 2.0}}}]}, {"charge": "−1", "start": {"hydrogen_is": "H on metal", "hydrogen": [{"nearest_O_Å": 2.308, "its_metals": "In at 1.75 Å (3 O), In at 1.90 Å (4 O)", "Bader_charge_e": -0.43}]}, "search": "59 relaxations at neighbouring places, 20 NEBs and 26 saddles", "ionising": "It can give electrons to the conduction band, as it becomes a hydroxyl. In r²SCAN the lowest such way found has its top 0.89 eV over the start. That is only an upper bound, and has no rate, since the band lies well over its true edge at this k-point.", "hops": [{"hop": "from H on metal to a hydroxyl", "saddles_on_the_way": 1, "H_moves_Å": [1.3], "film's_change": {"furthest_move": "In by 0.47 Å", "bonds_broken": "1 In–O"}, "saddle": {"its_unstable_mode_moves_most": "H", "hydrogen": [{"nearest_O_Å": 1.451, "its_metals": "In at 1.90 Å (3 O), In at 2.05 Å (4 O)", "Bader_charge_e": -0.11}], "atoms_within_3.5_Å_of_the_moving_H_xyz": "H 0.00 0.00 0.00; O -1.13 -0.80 0.43; In 0.80 1.37 -1.03; In 1.65 -0.88 0.85; In -2.30 0.65 -0.61; In -0.60 -2.00 -1.50; O 1.14 0.57 2.37; O 1.30 -2.42 -0.61; O -1.10 1.73 -1.99; In -1.36 -0.01 2.52; O -1.96 1.73 1.36; O 0.39 -0.72 -2.95; O 0.95 3.05 0.28; O -2.33 -0.84 -2.16; O 3.36 -0.31 -0.29", "imaginary_wavenumber_cm⁻¹": 952}, "end": {"hydrogen_is": "a hydroxyl", "hydrogen": [{"nearest_O_Å": 0.985, "next_O_Å": 2.76, "between_those_O_Å": 2.77, "nearest_O's_metals": "In at 2.17 Å (5 O), In at 2.33 Å (5 O), In at 2.47 Å (6 O)", "Bader_charge_e": 0.45}], "trapped_electrons": {"of_the_highest_filled_level": "In with 3 O has 18% (and gains 0.69 e), In with 4 O has 8% (and gains 0.34 e)", "closest_of_those_metals": "In–In at 2.88 Å, against 3.21 in the perfect film"}}, "end_over_the_start_eV": {"r²SCAN": -0.11, "HSE06": -0.22, "DD-PBE0": -0.21, "HISS": -0.08, "HSE06, relaxed": -0.24}, "barrier_eV": {"r²SCAN": 0.52, "HSE06": 0.53, "DD-PBE0": 0.54, "HISS": 0.7, "HSE06, relaxed": 0.53}, "barrier's_range_across_methods": {"eV": 0.19, "percent_of_their_mean": 33}, "zero-point_change_eV": -0.08, "rates": {"100 °C": {"prefactor_THz": 190.0, "log10_of_the_rate_per_second": {"HSE06": 7.1, "DD-PBE0": 7.0, "HISS": 4.8, "HSE06, relaxed": 7.1}, "range_in_decades": 2.3, "H's_rate_over_D's": 2.7}, "250 °C": {"prefactor_THz": 86.0, "log10_of_the_rate_per_second": {"HSE06": 8.8, "DD-PBE0": 8.7, "HISS": 7.2, "HSE06, relaxed": 8.8}, "range_in_decades": 1.7, "H's_rate_over_D's": 2.0}, "400 °C": {"prefactor_THz": 61.0, "log10_of_the_rate_per_second": {"HSE06": 9.8, "DD-PBE0": 9.7, "HISS": 8.5, "HSE06, relaxed": 9.8}, "range_in_decades": 1.3, "H's_rate_over_D's": 1.7}}, "notes": ["At the saddle, in r²SCAN, the highest filled level lies over the conduction edge or within 0.3 eV of it, so in a larger cell the band may take its electrons.", "At the end, in r²SCAN, the highest filled level lies over the conduction edge or within 0.3 eV of it, so in a larger cell the band may take its electrons."]}, {"hop": "H moves among the metals", "saddles_on_the_way": 1, "H_moves_Å": [2.75], "film's_change": {"furthest_move": "O by 1.60 Å", "move_over_0.5_Å": "4 O, 2 Zn and 1 In", "bonds_broken": "4 In–O and 2 Zn–O", "bonds_made": "3 In–O and 2 Zn–O"}, "saddle": {"its_unstable_mode_moves_most": "H", "hydrogen": [{"nearest_O_Å": 2.126, "its_metals": "In at 1.74 Å (3 O), In at 2.29 Å (5 O), In at 2.43 Å (5 O)", "Bader_charge_e": -0.35}], "atoms_within_3.5_Å_of_the_moving_H_xyz": "H 0.00 0.00 0.00; In 1.03 -0.05 -1.39; O -1.79 -0.16 1.14; In -0.92 1.82 1.04; O 2.02 1.32 -0.12; In -1.92 -1.16 -0.93; O -0.44 -2.46 -0.06; O -0.88 -0.10 -2.45; O 1.44 -1.28 2.01; O 0.54 1.50 2.51; O -1.89 2.24 -0.87; In -1.12 -1.92 2.18; In 2.46 0.63 1.92; In 1.66 -2.79 0.53; Zn -0.98 1.95 -2.58", "imaginary_wavenumber_cm⁻¹": 153}, "end": {"hydrogen_is": "H on metal", "hydrogen": [{"nearest_O_Å": 2.33, "its_metals": "In at 1.83 Å (5 O), In at 1.88 Å (4 O)", "Bader_charge_e": -0.44}]}, "end_over_the_start_eV": {"r²SCAN": 0.54, "HSE06": 0.57, "DD-PBE0": 0.57, "HISS": 0.67, "HSE06, relaxed": 0.56}, "barrier_eV": {"r²SCAN": 1.07, "HSE06": 1.14, "DD-PBE0": 1.14, "HISS": 1.3, "HSE06, relaxed": 1.13}, "barrier's_range_across_methods": {"eV": 0.23, "percent_of_their_mean": 20}, "zero-point_change_eV": -0.07, "rates": {"100 °C": {"prefactor_THz": 310.0, "log10_of_the_rate_per_second": {"r²SCAN": 0.1, "HSE06": -0.9, "DD-PBE0": -0.9, "HISS": -3.0, "HSE06, relaxed": -0.8}, "range_in_decades": 3.1, "H's_rate_over_D's": 1.2}, "250 °C": {"prefactor_THz": 240.0, "log10_of_the_rate_per_second": {"r²SCAN": 4.1, "HSE06": 3.4, "DD-PBE0": 3.4, "HISS": 1.9, "HSE06, relaxed": 3.5}, "range_in_decades": 2.2, "H's_rate_over_D's": 1.2}, "400 °C": {"prefactor_THz": 210.0, "log10_of_the_rate_per_second": {"r²SCAN": 6.3, "HSE06": 5.8, "DD-PBE0": 5.8, "HISS": 4.6, "HSE06, relaxed": 5.9}, "range_in_decades": 1.7, "H's_rate_over_D's": 1.2}}}]}], "note_on_the_runs": "A run of rough relaxations has up to four, with the time of all and the steps of the longest.", "run_times": ["rough r²SCAN relaxations of a search, in our DFT code, 22 runs (163 atoms): 90 to 563 s each on 8 vCPUs (AMD EPYC).", "rough r²SCAN bands, with their saddles and descents, in our DFT code, 60 runs (163 atoms): 122 to 2,267 s each on 8 vCPUs (AMD EPYC, Intel Xeon).", "r²SCAN saddle search and single point, in our DFT code, 6 runs (163 atoms): 254 to 328 s each on 8 vCPUs (AMD EPYC).", "single points in HSE06, DD-PBE0, HISS, with the search for lower states, in our DFT code, 10 runs (163 atoms): 36 to 60 s each on one H200.", "HSE06 saddle search and single point, in our DFT code, 5 runs (163 atoms): 25 to 45 s each on one H200.", "r²SCAN relaxation and single point, in our DFT code, 5 runs (163 atoms): 221 to 265 s each on 8 vCPUs (AMD EPYC).", "HSE06 relaxation and single point, in our DFT code, 5 runs (163 atoms): 20 to 31 s each on one H200.", "the whole cell's rough r²SCAN force constants, by finite differences, in our DFT code, 7 runs (163 atoms): 153 to 432 s each on one H200."]}